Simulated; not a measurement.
{"formula": "VNiPt2", "space_group": "I4/mmm", "property": "electric field gradients and quadrupole couplings", "method": {"name": "r²SCAN", "program": "our DFT code", "known_error": "These runs use our DFT code's usual PAW data, as the ground state did."}, "notes": ["The gradients are for atoms at rest. Vzz is the tensor's principal value of largest size. A coupling is the size of eQVzz/h, for the isotope's tabulated quadrupole moment Q (Stone, IAEA, INDC(NDS)-0833, 2021).", "Spin–orbit coupling is left out, which can move the gradients at and beside Pt. In our tests it moved some heavy elements' by next to nothing, and Bi's in Bi₂Se₃ by over half.", "We haven't compared a gradient at Pt with measurement, so the known error doesn't cover it.", "The gradients are those of the magnetic state, whose order, uneven filling of the orbitals or slight distortion can give a site a gradient or an asymmetry that the structure's symmetry forbids. Where it makes a site's atoms differ, the largest is given. An NQR line leaves out the hyperfine field of that order, which would split it.", "The remaining notes are on the crystal's structure and ground state.", "r²SCAN can give a metal moments that are too large, or that the real one lacks, and can choose the wrong order."], "caution": "Some of these results are doubtful; see the notes after them.", "structure": {"cell": {"a": 3.806, "c": 7.453}, "sites": [["V", "2a", 0, 0, 0], ["Ni", "2b", 0, 0, 0.5], ["Pt", "4d", 0, 0.5, 0.25]], "relaxed_in": "r²SCAN", "starting_structure": "a calculated one from the Open Quantum Materials Database"}, "values": {"sites": {"V": {"Vzz_1e21_V_per_m2": 0.25, "asymmetry": 0.46, "isotope": "51V", "quadrupole_coupling_size_MHz": 0.314, "highest_NQR_line_MHz": 0.066}, "Ni": {"Vzz_1e21_V_per_m2": -3.66, "asymmetry": 0.06, "isotope": "61Ni", "quadrupole_coupling_size_MHz": 14.3, "highest_NQR_line_MHz": 7.16}, "Pt": {"Vzz_1e21_V_per_m2": 5.48, "asymmetry": 0.03, "Vzz_axis": "along c"}}}, "ground_state": {"method": "r²SCAN", "program": "our DFT code", "energy_above_hull_meV_per_atom": 0, "magnetic_order": "antiferromagnetic"}, "notes_on_the_results": {"notes": ["By Löwdin's projections in our DFT code, Pt's d orbitals hold 8.92 electrons, and dxy + dx²−y² − (dxz + dyz)/2 − dz² is −0.05, with z along the axis of Vzz. These counts move charge from anions to cations, so they compare only between sites with like neighbours, and to about 0.03 electron. A positive imbalance makes Vzz more positive, but uneven p orbitals, which aren't counted, often outweigh it.", "The gradient at Pt is what is left of large parts that cancel.", "The gradient at Ni is less sure than the known error says. In our repeats of gradients over 0.3 × 10²¹ V/m² that passed our other checks, our DFT code's and VASP's sizes differed by over a quarter at 17 of 48 sites of Ni, against 4% of the sites of most other elements.", "At V and Ni, a coarser mesh of k-points may change the gradient by up to a quarter, or by 0.04 × 10²¹ V/m² where it is small."]}, "run_times": {"this_property": ["Our DFT code, r²SCAN single point with electric field gradients (8 atoms, 3,600 k-points, spin-polarised): 2.5 min on 16 vCPUs (Intel Xeon).", "Our DFT code, r²SCAN single point with electric field gradients on a coarser k-mesh as a check (8 atoms, 1,728 k-points, spin-polarised): 1.9 min on 16 vCPUs (Intel Xeon).", "Our DFT code, r²SCAN single point (8 atoms, 810 k-points, spin-polarised): 55 s on 16 vCPUs (AMD EPYC).", "Together these used 84 vCPU-minutes."]}}